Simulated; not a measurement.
{"formula": "Rb6PoO6", "space_group": "R-3", "property": "relaxed structure and formation energy", "method": {"name": "r²SCAN", "program": "our DFT code", "known_error": "On oxides and halides in our tests, it missed measured formation enthalpies by 0.07 eV per atom and volumes by 1% on average."}, "notes": ["A learned potential took the relaxation's first steps, and DFT finished it. No distortion of lower symmetry was looked for, except any that an order of spins or orbitals brings, so the crystal may be unstable against one.", "The values with spin–orbit coupling rest on a further run, with no atom moved. All the others leave it out. In our tests on six compounds, our DFT code and VASP differed by 0.01 eV per atom on average in the coupling's effect on the formation energy.", "The hull is built from a list of measured and predicted phases of these elements, in the same method. Most of those were relaxed by a learned potential and then loosely by DFT, which in a few left the potential's cell as it was.", "Without spin–orbit coupling, which lowers free atoms of Tl, Pb, Bi and Po, the cohesive energy is too high.", "The density takes Po's mass number as 209.", "The formation energy is relative to bcc Rb, simple cubic Po and O₂ molecules.", "Our list of phases has no other structure of this formula, so none was compared.", "Nearly all the compounds of Po from which the hull is built are copies of like elements' compounds, so a missing competing phase is likelier than usual.", "Polonium has no stable isotope, so this crystal is radioactive."], "caution": "Some of these results are doubtful; see the notes after them.", "values": {"formation_energy_eV_per_atom": -1.318, "energy_above_hull_meV_per_atom": 0, "cohesive_energy_eV_per_atom": 3.14, "band_gap_eV": 1.55, "gap_is_direct": false, "least_direct_gap_eV": 1.57, "density_g_per_cm3": 4.89, "volume_Å3_per_atom": 21.38, "magnetic_order": "none", "formation_energy_with_spin_orbit_eV_per_atom": -1.264, "band_gap_with_spin_orbit_eV": 1.57, "least_direct_gap_with_spin_orbit_eV": 1.59, "dimensions_of_bonding": 3, "is_polar": false, "nearest_neighbours_Å": {"Po–O": 2.1, "Rb–O": 2.73}, "neighbours": {"Rb": "5 O (4 at 2.73 to 2.82 and 1 at 3.21 Å)", "Po": "6 O at 2.10 Å [PoO₆ octahedron]", "O": "1 Po at 2.10 Å and 5 Rb (4 at 2.73 to 2.82 and 1 at 3.21 Å)"}, "shortest_distances_of_other_pairs_Å": {"Rb–Rb": 3.53, "Rb–Po": 3.82}, "lowest_mixture_of_other_formulas": [{"formula": "Rb4PoO4", "space_group": "P-1", "share_of_atoms": 0.692, "formation_energy_eV_per_atom": -1.374, "structure_is_by_analogy": true}, {"formula": "Rb2O2", "space_group": "Immm", "share_of_atoms": 0.308, "formation_energy_eV_per_atom": -1.125, "structure_is_from": "the Materials Project"}], "energy_above_that_mixture_meV_per_atom": -21}, "structure": {"cell": {"a": 10.456, "c": 8.807}, "sites": [["Rb", "18f", 0.0458, 0.2551, 0.6644], ["Po", "3a", 0, 0, 0], ["O", "18f", 0.0331, 0.1778, 0.1379]], "relaxed_in": "r²SCAN", "before_relaxation": {"source": "a guess, made by putting other elements into another crystal's structure, with its cell estimated from like compounds, by learned potentials and a fit to DFT's volumes", "space_group": "R-3", "cell": {"a": 10.257, "c": 9.079}, "sites": [["Rb", "18f", 0.0457, 0.2503, 0.6664], ["Po", "3a", 0, 0, 0], ["O", "18f", 0.0344, 0.1812, 0.1347]]}}, "notes_on_the_results": {"notes": ["The relaxed crystal is itself among the listed phases, one built by analogy with a form of Li₆TeO₆.", "No moments survive from a start with parallel spins.", "The band gap is indirect, from the zone-boundary point k = (0.5, 0, 0.5) to Γ. The least direct gap lies at Γ. Here k is in the reciprocal axes of the conventional cell.", "Spin–orbit coupling narrows the gap in r²SCAN little, if at all. In our tests on such compounds of Pb, Bi or Po, that gap was typically 20 to 30% narrower than HSE06's, which may itself be too wide."]}, "run_times": {"relaxation_and_ground_state": ["The learned potential PET-MAD, first guess at the structure, which DFT may not use (13 atoms): 12 s on 4 vCPUs (AMD EPYC).", "Our DFT code, r²SCAN single point, 3 runs (13 atoms): from 6 s (3×3×3 k-mesh) to 56 s (54 k-points, spin-polarised) on 4 vCPUs (Intel Xeon), summing to 96 s.", "Our DFT code, r²SCAN relaxation (13 atoms, 54 k-points, 8 steps): 26 s on 16 vCPUs (Intel Xeon).", "Our DFT code, r²SCAN single point with band energies, 2 runs (13 atoms, 54 k-points): 18 s (bands at 35 k-points) and 35 s (bands at 46 k-points) on 4 vCPUs (Intel Xeon).", "Our DFT code, r²SCAN+SOC single point with band energies (13 atoms, 3×3×3 k-mesh, bands at 9 k-points): 21 s on 16 vCPUs (Intel Xeon).", "Together these used 23 vCPU-minutes."]}}